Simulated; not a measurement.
{"formula": "Cu2MgSnS4", "space_group": "I-42m", "property": "infrared spectrum", "method": {"name": "r²SCAN, from the harmonic vibrations at Γ and the Born charges", "program": "dft", "known_error": "In our tests of r²SCAN on 200 measured infrared and Raman lines of 41 crystals, half of the frequencies were within 1.6% and nine in ten within 7%, soft ones worst, but no intensity was compared with a measurement."}, "notes": ["By symmetry, the optical modes are 2A1 + 2B1, seen in Raman spectra alone; 4B2 + 6E, seen in both Raman and infrared spectra; and A2, seen in neither.", "Only a few kinds of bond are examined in naming a mode's motion, so it may also stretch others.", "The lines are at their harmonic, transverse frequencies. Stability away from Γ wasn't calculated. Intensities are areas, averaged over directions and for a mole of the formula as it's written. A relative one has the largest as 100, and is null where symmetry forbids the line. Brackets give the direction of the field that is absorbed. Only the main shares of the kinetic energy are given.", "The values leave out spin–orbit coupling.", "The remaining notes are on the crystal's structure and ground state.", "r²SCAN puts Cu's and Ag's filled d levels too high, so such a compound's gap is typically 0.6 to 1.1 eV too narrow, and can close."], "values": {"infrared_active_lines": 10, "strongest_line_cm-1": 337, "its_intensity_km_per_mol": 853, "total_intensity_km_per_mol": 1914, "highest_polar_longitudinal_frequency_cm-1": 370, "lines": [{"frequency_cm-1": 76, "symmetry": "E (⊥ c)", "relative_intensity": 0, "raman_active": true, "kinetic_energy": "Cu 46%, Sn 29%, S 18%"}, {"frequency_cm-1": 76, "symmetry": "B1", "relative_intensity": null, "raman_active": true, "kinetic_energy": "Cu 92%"}, {"frequency_cm-1": 103, "symmetry": "E (⊥ c)", "relative_intensity": 0, "raman_active": true, "kinetic_energy": "Cu 76%"}, {"frequency_cm-1": 113, "symmetry": "B2 (∥ c)", "relative_intensity": 0, "raman_active": true, "kinetic_energy": "Sn 46%, S 22%, Mg 21%"}, {"frequency_cm-1": 150, "symmetry": "B2 (∥ c)", "relative_intensity": 2, "raman_active": true, "kinetic_energy": "Cu 57%, S 25%, Mg 16%", "motion": "stretches Cu–S"}, {"frequency_cm-1": 185, "symmetry": "E (⊥ c)", "relative_intensity": 4, "raman_active": true, "kinetic_energy": "S 33%, Mg 24%, Cu 24%"}, {"frequency_cm-1": 235, "symmetry": "E (⊥ c)", "relative_intensity": 39, "raman_active": true, "kinetic_energy": "S 75%, Cu 22%", "motion": "stretches Cu–S"}, {"frequency_cm-1": 272, "symmetry": "A2", "relative_intensity": null, "raman_active": false, "kinetic_energy": "S 100%", "motion": "stretches Cu–S"}, {"frequency_cm-1": 283, "symmetry": "B1", "relative_intensity": null, "raman_active": true, "kinetic_energy": "S 92%", "motion": "stretches Cu–S"}, {"frequency_cm-1": 284, "symmetry": "A1", "relative_intensity": null, "raman_active": true, "kinetic_energy": "S 100%"}, {"frequency_cm-1": 316, "symmetry": "A1", "relative_intensity": null, "raman_active": true, "kinetic_energy": "S 100%", "motion": "stretches Sn–S"}, {"frequency_cm-1": 326, "symmetry": "E (⊥ c)", "relative_intensity": 16, "raman_active": true, "kinetic_energy": "S 55%, Mg 39%"}, {"frequency_cm-1": 330, "symmetry": "B2 (∥ c)", "relative_intensity": 60, "raman_active": true, "kinetic_energy": "S 61%, Sn 22%, Mg 17%", "motion": "stretches Sn–S"}, {"frequency_cm-1": 337, "symmetry": "E (⊥ c)", "relative_intensity": 100, "raman_active": true, "kinetic_energy": "S 73%, Mg 16%", "motion": "stretches Sn–S"}, {"frequency_cm-1": 367, "symmetry": "B2 (∥ c)", "relative_intensity": 2, "raman_active": true, "kinetic_energy": "S 59%, Mg 40%"}]}, "structure": {"cell": {"a": 5.523, "c": 10.813}, "sites": [["Cu", "4d", 0, 0.5, 0.25], ["Mg", "2a", 0, 0, 0], ["Sn", "2b", 0, 0, 0.5], ["S", "8i", 0.2484, 0.2484, 0.3641]], "relaxed_in": "r²SCAN", "starting_structure": "a calculated one, made by putting other elements into a structure from the Materials Project or the Crystallography Open Database and relaxing it with the learned potential PET-OMat"}, "ground_state": {"method": "r²SCAN", "program": "dft", "energy_above_hull_meV_per_atom": 19, "magnetic_order": "none"}, "notes_on_the_results": {"notes": ["The Born charges, as means over directions and each element's atoms, are 0.78 for Cu, 2.02 for Mg, 3.09 for Sn and −1.66 for S. A line's dipole needn't follow from the mean Born charges, since their principal values run from −2.29 to −1.15 for S."]}, "run_times": {"this_property": ["r²SCAN DFPT Γ-point phonons, permittivity and Born charges with their ground state (8 atoms, 245 k-points, 980-point k-mesh for the density and further k-points of its own for the field's response): 80 s on 16 vCPUs (AMD EPYC)."]}}